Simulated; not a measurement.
{"formula": "Na7Co2O6", "space_group": "Cc", "property": "refractive index and optical absorption", "method": {"name": "r²SCAN+U by independent particles, moved to HSE06's gap, without excitons, local fields, phonons or spin–orbit coupling", "program": "dft", "known_error": "We have no test on magnets, and in our tests on 54 other crystals with direct gaps over 1.2 eV, it missed the refractive index measured below the gap by 3% on average."}, "notes": ["In a magnet one shift for all transitions is crude, and those within an ion's own shell, which colour many such crystals, are missing.", "The onsets share the error of HSE06's gap. In our tests on 44 magnetic insulators of 3d metals, HSE06 missed the measured gap, mostly an edge of absorption, by 0.7 eV on average, and was usually too wide.", "Coordinates of k are in the reciprocal axes of the conventional cell.", "The remaining notes are on the crystal's structure and ground state.", "In our tests on oxides, the gap in r²SCAN with a U missed measured ones by 0.5 eV on average, and was about as often too wide as too narrow.", "r²SCAN+U can choose the wrong magnetic order, or give one to a crystal that really has none.", "With a U, an order of the d orbitals can distort a crystal far more than it really does."], "structure": {"cell": {"a": 14.459, "b": 5.753, "c": 10.585, "beta": 105.13}, "sites": [["Na", "4a", 0, 0.0324, 0], ["Na", "4a", 0.0499, 0.4597, 0.3904], ["Na", "4a", 0.1027, 0.0993, 0.7853], ["Na", "4a", 0.205, 0.1276, 0.5387], ["Na", "4a", 0.2639, 0.4316, 0.943], ["Na", "4a", 0.3257, 0.1394, 0.3439], ["Na", "4a", 0.4369, 0.0944, 0.0955], ["Co", "4a", 0.143, 0.3868, 0.1564], ["Co", "4a", 0.3893, 0.3858, 0.7317], ["O", "4a", 0.09, 0.3178, 0.6037], ["O", "4a", 0.1438, 0.234, 0.9979], ["O", "4a", 0.1732, 0.264, 0.3207], ["O", "4a", 0.3649, 0.2704, 0.5702], ["O", "4a", 0.3855, 0.2264, 0.8747], ["O", "4a", 0.4376, 0.3318, 0.2693]], "relaxed_in": "r²SCAN+U (U = 2.3 eV on Co)", "starting_structure": "a measured one from the Crystallography Open Database"}, "values": {"refractive_index_at_long_wavelengths": 1.73, "electronic_permittivity": 2.99, "refractive_index_at_589_nm": 1.8, "refractive_index_at_589_nm_by_polarisation": {"along a": 1.73, "along b": 1.8, "perpendicular to the ab plane": 1.86}, "birefringence_at_long_wavelengths": 0.101, "birefringence_at_589_nm": 0.124, "abbe_number": null, "onset_of_direct_absorption_at_1_per_μm_eV": 2.55, "onset_above_band_gap_eV": 0.37, "onset_of_direct_absorption_at_10_per_μm_eV": 4.45, "direct_absorption_at_589_nm_per_μm": 0, "efficiency_of_an_ideal_solar_cell_0.5_μm_thick_by_direct_absorption_percent": 7.9}, "ground_state": {"method": "r²SCAN+U", "program": "dft", "energy_above_hull_meV_per_atom": 5, "magnetic_order": "ferrimagnetic"}, "notes_on_the_results": {"notes": ["Every transition is moved up by 1.18 eV, which makes the least direct gap 2.49 eV, as in HSE06. The band gap in HSE06 is 2.18 eV, and without a phonon or the flip of a spin nothing is absorbed between the two.", "The transition across r²SCAN+U's least direct gap, at the zone-boundary point k = (1, 0, 0), is forbidden or nearly so: its Kane energy 2|p|²/m is under 0.01 eV. The first transition at that point whose mean Kane energy is 1 eV or more lies 2.52 eV higher.", "Some polarisation reaches 1 per μm at 2.54 eV, and at 2.84 eV all of them do, a spread of 0.30 eV. The first polarisation lies at 5° from c and the last at 35° from a, 45° apart. In between, the strongest absorption falls back to 0.71 per μm, at 2.74 eV.", "Up to 9 eV, the mean ε₂, smoothed, has peaks of 2.2 at 4.9 eV, 3.9 at 5.7 eV and 2.8 at 7.7 eV.", "The mean index rises by 0.0943 from 656 to 486 nm, for an Abbe number of 8.5, which doesn't count, since the crystal absorbs at or near those wavelengths.", "Sunlight (AM1.5G) offers 10.9 mA/cm² above the band gap of 2.18 eV, of which a film 500 nm thick on a mirror, with no reflection at its front, absorbs 4.6 by direct transitions. With only the radiative loss of a perfect absorber with that gap, a film's efficiency would be 7.9%.", "The remaining notes are on the crystal's structure and ground state.", "The crystal's relaxation began in space group C2/c with 30 atoms in the primitive cell, and didn't keep that symmetry."]}, "run_times": {"this_property": ["HSE06 single point with band energies (30 atoms, 25 k-points, bands at 5 k-points, spin-polarised): 3.0 min on 16 vCPUs (AMD EPYC).", "r²SCAN+U single point with independent-particle optics, 2 runs (30 atoms, 108 k-points, spin-polarised): 3.6 min (1 k-point for the optics, 59 empty bands) and 37 min (111 empty bands) on 16 vCPUs (AMD EPYC).", "Together these used 12 vCPU-hours."]}}